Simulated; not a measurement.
{"formula": "Tl4SiS4", "space_group": "Cc", "property": "point defect", "of": {"defect": "interstitial H"}, "method": {"name": "r²SCAN+rVV10 supercell at one k-point, searched from several starting structures in PBEsol, corrected for its size, and set against HSE06's band edges", "program": "VASP 6.6.1, with our DFT code for the band edges and the permittivity, and pydefect 0.10.1 for the correction"}, "notes": ["Charges from +3 to −1 were calculated, in a supercell of 54 atoms whose images lie 11.2 Å apart. There, at one mean-value k-point, away from Γ, VASP relaxed 18 defect structures with PBEsol, and then, with r²SCAN+rVV10, the best at each charge that the defect held. A relaxation stops, often at its first step in the second functional, once it is predicted to gain under 4 meV more in the first or 8 meV in the second, and that gain is counted. One that runs out of steps may have up to 50 meV left. The size correction (after Kumagai and Oba) uses a static permittivity of 20 to 35 by axis.", "Only its likeliest places were calculated, so a lower one may have been missed. Only the nearest neighbours are listed, so longer bonds may be left out.", "The remaining notes are on the crystal's structure and ground state.", "The gap in r²SCAN+rVV10 is typically 20 to 30% too narrow, by our tests.", "With spin–orbit coupling a gap in r²SCAN+rVV10 is usually too narrow, so it needn't be nearer the real one than the gap without."], "caution": "Some of these results are doubtful; see the notes after them.", "structure": {"cell": {"a": 12.526, "b": 11.184, "c": 7.513, "beta": 112.79}, "sites": [["Tl", "4a", 0, -0.0022, 0], ["Tl", "4a", 0.0902, 0.2909, 0.4738], ["Tl", "4a", 0.1625, 0.374, 0.9953], ["Tl", "4a", 0.2967, 0.1133, 0.9042], ["Si", "4a", 0.3731, 0.2102, 0.4487], ["S", "4a", 0.2066, 0.1475, 0.2644], ["S", "4a", 0.3523, 0.3484, 0.6271], ["S", "4a", 0.456, 0.2779, 0.2709], ["S", "4a", 0.4693, 0.0641, 0.6211]], "relaxed_in": "r²SCAN+rVV10", "starting_structure": "a calculated one from the Materials Project"}, "values": {"stable_charges": null, "transition_levels": null, "formation_energy_with_fermi_level_at_valence_band_top_eV": null, "formation_energy_with_fermi_level_in_mid_gap_eV": null}, "ground_state": {"method": "r²SCAN+rVV10", "program": "our DFT code", "energy_above_hull_meV_per_atom": 0, "magnetic_order": "none"}, "notes_on_the_results": {"notes": ["The band edges are HSE06's, by our DFT code, 2.4 eV apart. Aligned by the mean electrostatic potential, HSE06's valence-band top lies 0.21 eV below r²SCAN+rVV10's, and its conduction-band bottom 0.12 eV above r²SCAN+rVV10's, whose gap is 2.11 eV with the supercell's settings. These values leave out spin–orbit coupling, which narrows the ground state's gap by 0.27 eV. Unless it is said below, a deep level stays put while those edges move, so its depth changes by that edge's shift.", "The defect's levels aren't settled, since at a charge of +3 the whole cell rearranged. Started from the same rearrangement, the perfect supercell gains nothing that matters in PBEsol, so the rearrangement is the defect's own, and reaches too far for this cell.", "The study goes on without counting those runs of the defect, so none of the numbers below is settled. That leaves no calculated state at a charge of +3, though one there may be stable. It may lie far lower, so any formation energy below may be far too high, and any charge beyond those that were calculated is a guess. As the Fermi level rises through the gap, the defect's charge goes from +1 to −1. (+1/−1) lies 1.51 eV above the valence-band top and 0.93 eV below the conduction-band bottom. It takes more than one electron at once (negative U), and there the charge 0 lies 0.76 eV higher. A missing state could only deepen the acceptor level.", "At a charge of +1, it has 1 S at 1.37 Å. At a charge of −1, it has 3 Tl at 2.11 to 2.41 Å, and one S atom has moved 0.8 Å away from it.", "Formation energy, not settled: 1.28 eV with the Fermi level in mid-gap (0.06 eV at the valence-band top and 0.64 eV at the conduction-band bottom), under the conditions of growth that favour the defect most, with a chemical potential, counted from the element at 0 K, of −0.71 eV for H, in equilibrium with H₂ gas at 1000 K and 1 bar. Steam and other gaseous compounds are counted only as solids at 0 K, so in a crystal that hydrogen reduces easily the true energy is higher. From H₂ gas at 1000 K and 1 bar, whatever else that would form, H⁺ costs 0.06 eV with the Fermi level at the valence-band top.", "At a charge of +3 and −1 at least one starting structure didn't settle, or rearranged the whole cell, and is left out."], "on_the_method": {"known_error": "This sort of defect wasn't checked systematically, but donors' levels deeper than 0.1 eV were 0.4 eV from measured ones on average, and anion vacancies' 0.6 eV; formation energies were 0.5 eV off for Schottky and Frenkel pairs, nearly all in halides, and a like calculation of neutral oxygen vacancies was 0.8 eV off."}}, "run_times": {"this_property": ["Our DFT code, r²SCAN single point (18 atoms, 24 k-points): 22 s on 4 vCPUs (AMD EPYC).", "Our DFT code, r²SCAN single point (18 atoms, 80 k-points): 15 s on 16 vCPUs (AMD EPYC).", "Our DFT code, r²SCAN single point with band energies, 3 runs (18 atoms, 24 k-points): from 13 s (bands at 27 k-points) to 25 s (bands at 68 k-points) on 16 vCPUs (AMD EPYC), summing to 58 s.", "Our DFT code, HSE06 single point with band energies (18 atoms, 3×3×3 k-mesh, bands at 3 k-points): 2.0 min on 16 vCPUs (AMD EPYC).", "Our DFT code, r²SCAN single point with band energies (18 atoms, 36 k-points, bands at 4 k-points): 28 s on 4 vCPUs (Intel Xeon).", "Our DFT code, r²SCAN DFPT Γ-point phonons, permittivity and Born charges with their ground state (18 atoms, 36 k-points, further k-points of its own for the field's response): 93 s on 16 vCPUs (Intel Xeon).", "Our DFT code, r²SCAN DFPT Γ-point phonons with their ground state (18 atoms, 120 k-points): 92 s on 16 vCPUs (AMD EPYC).", "pydefect, finite-size charge corrections, 18 runs: 2 to 4 s each on 4 vCPUs, summing to 42 s.", "Its runs, timed or not, include those on the perfect crystal, and any on an element, but not those behind its hull of competing phases."]}}